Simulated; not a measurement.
{"formula": "CeIrSi2", "space_group": "Cmcm", "property": "a calculation that gave no result", "of": {"calculation": "magnetocrystalline anisotropy", "settings": {"functional": "r2SCAN", "self-consistent": false}}, "method": {"name": "magnetocrystalline anisotropy, for the crystal as relaxed in r²SCAN", "program": "dft"}, "notes": ["The remaining notes are on the crystal's structure and ground state.", "r²SCAN leaves the 4f electron of trivalent Ce at the Fermi level, which can make an insulator a metal. A partly filled 4f shell has several states in r²SCAN, and a calculation can end in one that is up to 0.1 eV per atom above the lowest.", "r²SCAN can give a metal moments that are too large, or that the real one lacks, and can choose the wrong order."], "caution": "The crystal's structure or ground state is in some doubt; see the notes after the results.", "structure": {"cell": {"a": 4.221, "b": 16.814, "c": 4.188}, "sites": [["Ce", "4c", 0, 0.1068, 0.25], ["Ir", "4c", 0, 0.3222, 0.25], ["Si", "4c", 0, 0.4625, 0.25], ["Si", "4c", 0, 0.7503, 0.25]], "relaxed_in": "r²SCAN", "starting_structure": "a calculated one from the Materials Project"}, "ground_state": {"method": "r²SCAN", "program": "dft", "energy_above_hull_meV_per_atom": 8, "magnetic_order": "antiferromagnetic"}, "notes_on_the_results": {"notes": ["The anisotropy is not settled, since the spins' response to spin–orbit coupling could not be solved.", "The remaining notes are on the crystal's structure and ground state.", "A further run with spin–orbit coupling ended with markedly other moments than the ground state's, which may or may not be the coupling's doing."]}, "run_times": {"this_calculation": ["r²SCAN single point with force-theorem magnetic anisotropy, stopped by an error (8 atoms, 324 k-points, spin-polarised): 1.8 min on 16 vCPUs (AMD EPYC)."]}}